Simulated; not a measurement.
{"formula": "Ba8PdAu2N", "space_group": "Cmmm", "property": "Bader charges", "method": {"name": "r²SCAN, with Bader's analysis of the density", "program": "our DFT code", "known_error": "In our tests on over 100 crystals, our DFT code's and VASP's mean charges of an element differed by 0.01 e in the median, and by about 0.3 e at most, in perchlorates, where our DFT code's match a calculation with all the electrons."}, "notes": ["Sites are numbered by element in the order of the structure's list, and are given only where an element's atoms differ by 0.05 e or more.", "A Bader charge is not an oxidation state: in a salt it's usually smaller, and in an alloy it also counts how the atoms share the space.", "Our own script averages the atoms' charges, and gives any maximum of the density on a bond between two like atoms of a non-metal or metalloid to those atoms.", "Electrons between the atoms, as in an electride, count as an atom's unless the density has a maximum there.", "The values leave out spin–orbit coupling."], "values": {"mean_charges_e": {"Ba": 0.87, "Pd": -1.86, "Au": -1.61, "N": -1.89}, "charges_of_unlike_sites_e": {"Ba1": 0.95, "Ba2": 0.69, "Ba3": 0.92}, "mean_basin_volumes_Å3": {"Ba": 42.9, "Pd": 50.7, "Au": 50.1, "N": 22.3}}, "structure": {"cell": {"a": 10.587, "b": 10.724, "c": 9.091}, "sites": [["Ba", "4i", 0, 0.299, 0], ["Ba", "4j", 0, 0.2601, 0.5], ["Ba", "8o", 0.1854, 0, 0.2742], ["Pd", "2a", 0, 0, 0], ["Au", "4l", 0, 0.5, 0.2697], ["N", "2d", 0, 0, 0.5]], "relaxed_in": "r²SCAN", "starting_structure": "a calculated one from the Alexandria database"}, "ground_state": {"method": "r²SCAN", "program": "our DFT code", "energy_above_hull_meV_per_atom": 45, "magnetic_order": "none"}, "notes_on_the_results": {"notes": ["The remaining notes are on the crystal's structure and ground state.", "The crystal's relaxation began in space group P2/m with 12 atoms in the primitive cell, and ended within 0.03 Å of the higher symmetry of space group Cmmm."]}, "run_times": {"this_property": ["Our DFT code, r²SCAN single point with Bader charges (12 atoms, 200 k-points): 30 s on 16 vCPUs (AMD EPYC)."]}}